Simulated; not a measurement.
{"material": "amorphous SiO₂/largely crystalline HfO₂ with an oxide layer of 75% Zr and 25% Al", "family": "dipole layers between amorphous silica and largely crystalline hafnia", "design": {"dopant": "Zr", "codopant": "Al", "share": 25}, "added_cations_1e14_per_cm2": {"Al": 1.81, "Zr": 5.44}, "method": "Learned potentials made this structure. NEP89 quenched the two films, and PET-MAD relaxed them, and then, with every mass set to 25 u, melted the middle of the stack at 5000 K, held it at 3200 K for 4.5 ps, cooled it to 1400 K in 9 ps and then to 100 K, and relaxed it. r²SCAN at 500 eV (PAW, Γ point, dipole correction) then relaxed it for up to 12 steps, towards 0.12 eV/Å. Atoms tagged 0 stayed where the potentials put them, and those tagged 2 moved as one body. The undoped stacks' and crystalline oxides' values were calculated beforehand in the DFT code, with the same PAW files. A threshold shift is the vacuum step of a blank, which is the same stack with a layer of HfO₂, less this stack's.", "check_against_measurements": "This method missed its check: for six elements, differences between mean shifts were 0.32 V off, where 0.25 was allowed and predicting no change gives 0.44. That supports a large change's direction, and not its size. The other quantities are unchecked. Measured with Al alone, in other stacks: +40 mV for each 10¹⁴/cm² (Suarez-Segovia et al., IEEE Electron Device Letters), and +0.12 V for 0.56 nm of its oxide (Zheng et al., IEEE Transactions on Electron Devices, 2022). No measured shift was compared for Zr.", "limits": "There is no silicon channel, gate metal or fixed charge, and the layer was put at the interface by hand. The potentials have no explicit long-range electrostatics. PET-MAD's energies favour large dipoles more than r²SCAN's do, so it probably exaggerates differences between layers. The slab's free faces can set its gap. The melt's height is fixed by an assumed volume for each oxide, which the added thickness mostly repeats.", "note": "This is one small glass. Its step scatters from glass to glass by 0.6 to 1.2 V, depending on the layer, so only the mean of many is a prediction. A state's shares are as the DFT code divides it among the atoms, and another division would give other shares.", "zero_of_the_shifts": "The blank only adds HfO₂ to HfO₂, which should shift nothing, yet its vacuum step lies 0.26 ± 0.05 V from that of the stack with no layer, for an unknown cause. So the zero of these shifts is unsure by about that much, and those from the blank were mostly more negative than the measured ones. This layer's mean shift is negative from the blank and positive from the stack with no layer, so the calculation doesn't show which way it moves a threshold.", "threshold_shift_of_all_cells_V": {"mean": -0.049, "standard_error": 0.066, "cells": 128, "mean_from_the_stack_with_no_layer": 0.216}, "r2SCAN": {"vacuum_step_hafnia_less_silica_eV": -1.798, "slab_gap_eV": 3.79, "highest_filled_state_shares": {"O": 0.96, "Si": 0.03, "Hf": 0.01, "Zr": 0.0, "Al": 0.0}, "lowest_empty_state_shares": {"O": 0.42, "Si": 0.0, "Hf": 0.58, "Zr": 0.0, "Al": 0.0}, "threshold_shift_V": 0.914, "largest_force_left_eV_per_angstrom": 1.149, "dopants": {"Al": {"effective_coordination_number": 4.67, "oxygen_bond_angstrom": 1.855, "share_of_its_oxygens_on_Si": 0.12, "share_of_its_oxygens_on_Hf": 0.75}, "Zr": {"effective_coordination_number": 5.09, "oxygen_bond_angstrom": 2.086, "share_of_its_oxygens_on_Si": 0.46, "share_of_its_oxygens_on_Hf": 0.42}}, "Si_O_Si_bridges": 40, "oxygens_on_one_Si": 15, "O_O_bonds": 0}, "structure_from_the_learned_potentials": {"cell_angstrom": [10.5, 10.5, 29.0], "elements": "O Si O O O O Si O O O Si O O Si O O Si Si Si O O Si O O O Si Si O Si O O O Si O O Si Si O O Si O Si O Si O O O O Si Si O O Si O O Si O O Si O O O O O O O Si O O O Si O O O Hf O O O O O Hf O O Hf O O Hf O O O Hf O O O Hf O O O Hf O Hf O O O O O O O O O O O Hf O O Hf Hf Hf O O Hf O O Hf Hf Hf Hf Hf Hf Hf O O O Hf Hf Hf O O O O O O Hf O Zr O Al Zr Al O O O Zr O Zr O Zr O O O O O O O Zr O O", "tags": "01001000101100110111010010110011010010011000100000010010000101110110111111221222111211221221211221211122211212222211212222212122211111112111121211111111111111111111111", "positions_angstrom": [[7.891, 5.193, 6.393], [2.535, 1.135, 11.837], [6.822, 0.282, 8.123], [1.609, 0.13, 8.074], [1.791, 1.69, 13.174], [0.536, 1.276, 5.952], [8.693, 3.921, 7.057], [8.406, 7.182, 8.094], [2.426, 10.134, 11.253], [0.491, 7.145, 7.987], [8.81, 4.872, 10.132], [7.768, 1.708, 9.901], [2.058, 3.404, 5.443], [9.74, 7.282, 9.033], [9.932, 6.053, 10.067], [6.824, 8.441, 9.772], [4.563, 2.6, 8.332], [2.375, 8.475, 11.289], [3.02, 3.701, 10.614], [7.407, 5.693, 10.284], [5.439, 8.671, 7.826], [9.91, 8.733, 11.524], [3.94, 5.146, 5.305], [1.858, 6.798, 5.714], [2.701, 5.077, 9.825], [4.308, 0.776, 6.003], [6.408, 6.975, 10.401], [0.91, 8.158, 11.811], [6.03, 9.64, 8.977], [7.02, 7.79, 5.92], [9.246, 1.02, 15.957], [6.873, 0.841, 12.294], [7.302, 1.797, 8.389], [9.722, 8.631, 9.889], [4.41, 7.724, 5.559], [0.564, 7.515, 6.39], [6.287, 4.218, 14.609], [9.622, 7.086, 5.763], [4.414, 2.258, 5.254], [4.357, 8.389, 13.555], [9.712, 10.28, 11.874], [1.221, 1.483, 8.876], [6.127, 2.892, 8.43], [3.434, 6.524, 6.04], [2.056, 2.116, 10.458], [3.928, 3.719, 7.377], [5.436, 10.142, 5.646], [4.317, 1.161, 7.595], [8.194, 6.815, 6.514], [3.628, 3.622, 5.788], [8.135, 2.38, 7.105], [3.433, 7.868, 12.344], [0.884, 2.815, 6.372], [3.536, 6.479, 7.65], [10.334, 1.382, 9.604], [1.424, 10.497, 6.452], [8.848, 4.271, 8.618], [2.868, 0.084, 5.715], [5.616, 8.594, 6.21], [9.168, 3.724, 11.192], [0.703, 9.109, 6.133], [6.275, 7.319, 11.941], [5.067, 9.735, 13.028], [5.257, 10.378, 10.257], [10.112, 3.799, 6.284], [4.19, 2.925, 9.845], [3.477, 6.442, 9.272], [1.507, 2.741, 7.889], [4.996, 6.431, 9.791], [9.0, 7.72, 12.381], [5.406, 0.317, 11.845], [2.723, 7.774, 9.861], [3.323, 8.214, 19.207], [6.346, 8.237, 19.766], [10.074, 0.547, 22.216], [8.326, 9.931, 21.929], [8.181, 10.147, 18.007], [6.574, 9.609, 23.741], [8.325, 7.207, 21.737], [8.321, 1.958, 21.73], [9.966, 6.28, 18.419], [4.665, 4.636, 14.722], [10.042, 10.195, 20.014], [4.823, 8.462, 23.318], [10.052, 5.125, 20.142], [8.098, 2.209, 18.501], [1.322, 8.463, 23.322], [1.322, 4.685, 21.932], [5.473, 7.318, 14.146], [4.823, 9.932, 21.926], [8.322, 3.209, 23.316], [6.748, 4.516, 20.009], [8.324, 4.682, 21.93], [10.267, 6.003, 16.448], [8.074, 9.136, 19.778], [3.074, 1.916, 23.685], [3.078, 7.168, 23.694], [3.518, 8.4, 14.949], [6.573, 5.796, 22.22], [2.894, 5.265, 20.152], [9.916, 1.089, 17.941], [5.46, 2.808, 17.828], [4.821, 4.684, 21.93], [6.57, 7.168, 23.689], [6.572, 1.917, 23.683], [0.988, 7.49, 18.912], [4.692, 5.858, 17.873], [4.819, 7.209, 21.734], [6.608, 0.343, 16.139], [4.821, 1.958, 21.73], [10.07, 1.915, 23.688], [1.322, 9.933, 21.929], [3.073, 0.547, 22.214], [1.32, 7.211, 21.739], [2.999, 0.02, 20.222], [8.562, 3.641, 19.862], [8.324, 8.461, 23.32], [7.498, 7.186, 13.493], [3.072, 9.609, 23.742], [1.32, 1.96, 21.732], [4.822, 3.209, 23.315], [10.075, 9.608, 23.745], [10.07, 7.166, 23.698], [1.436, 9.328, 19.72], [10.072, 5.799, 22.223], [1.505, 3.684, 19.841], [1.321, 3.211, 23.318], [6.575, 0.546, 22.214], [3.072, 5.799, 22.222], [6.432, 1.096, 17.956], [8.692, 7.762, 18.425], [1.297, 10.4, 18.053], [6.575, 0.272, 20.015], [2.825, 6.393, 18.561], [4.788, 9.47, 19.745], [6.173, 4.571, 18.094], [6.572, 4.357, 23.743], [8.407, 4.891, 18.034], [5.756, 8.099, 16.833], [10.36, 2.567, 19.414], [3.405, 1.86, 15.69], [10.072, 4.356, 23.746], [2.816, 1.286, 17.483], [3.071, 4.357, 23.745], [3.285, 3.118, 14.152], [1.297, 4.841, 18.121], [8.585, 5.269, 16.069], [7.52, 0.874, 14.327], [1.286, 5.119, 16.287], [7.659, 9.244, 14.43], [6.36, 2.621, 14.415], [4.146, 1.386, 12.134], [4.51, 6.869, 15.864], [7.218, 5.156, 13.69], [9.097, 1.642, 11.274], [1.66, 3.97, 14.992], [10.452, 2.364, 14.923], [2.594, 6.297, 16.471], [6.822, 4.678, 16.129], [4.568, 0.167, 18.124], [9.399, 3.852, 15.412], [2.777, 2.584, 18.926], [3.122, 3.874, 12.181], [9.134, 1.82, 13.462], [7.511, 8.775, 16.398], [8.06, 6.944, 15.583], [0.885, 2.026, 16.841]]}, "structure_after_r2SCAN": {"cell_angstrom": [10.5, 10.5, 29.0], "elements": "O Si O O O O Si O O O Si O O Si O O Si Si Si O O Si O O O Si Si O Si O O O Si O O Si Si O O Si O Si O Si O O O O Si Si O O Si O O Si O O Si O O O O O O O Si O O O Si O O O Hf O O O O O Hf O O Hf O O Hf O O O Hf O O O Hf O O O Hf O Hf O O O O O O O O O O O Hf O O Hf Hf Hf O O Hf O O Hf Hf Hf Hf Hf Hf Hf O O O Hf Hf Hf O O O O O O Hf O Zr O Al Zr Al O O O Zr O Zr O Zr O O O O O O O Zr O O", "tags": "01001000101100110111010010110011010010011000100000010010000101110110111111221222111211221221211221211122211212222211212222212122211111112111121211111111111111111111111", "positions_angstrom": [[7.891, 5.193, 6.393], [2.441, 1.061, 11.756], [6.822, 0.282, 8.123], [1.609, 0.13, 8.074], [1.596, 1.54, 13.042], [0.536, 1.276, 5.952], [8.693, 3.921, 7.057], [8.406, 7.182, 8.094], [2.388, 10.086, 11.124], [0.491, 7.145, 7.987], [8.82, 4.886, 10.118], [7.754, 1.731, 9.901], [2.058, 3.404, 5.443], [9.74, 7.282, 9.033], [9.944, 6.06, 10.066], [6.843, 8.45, 9.762], [4.563, 2.6, 8.332], [2.316, 8.436, 11.256], [3.032, 3.662, 10.606], [7.42, 5.713, 10.3], [5.439, 8.671, 7.826], [9.858, 8.739, 11.499], [3.94, 5.146, 5.305], [1.858, 6.798, 5.714], [2.714, 5.032, 9.82], [4.308, 0.776, 6.003], [6.386, 6.974, 10.342], [0.857, 8.183, 11.834], [6.03, 9.64, 8.977], [7.02, 7.79, 5.92], [9.234, 0.902, 15.635], [6.811, 0.784, 12.214], [7.302, 1.797, 8.389], [9.735, 8.653, 9.862], [4.41, 7.724, 5.559], [0.564, 7.515, 6.39], [6.247, 4.13, 14.391], [9.622, 7.086, 5.763], [4.414, 2.258, 5.254], [4.303, 8.382, 13.528], [9.612, 10.265, 11.915], [1.221, 1.483, 8.876], [6.127, 2.892, 8.43], [3.434, 6.524, 6.04], [2.052, 2.086, 10.402], [3.928, 3.719, 7.377], [5.436, 10.142, 5.646], [4.317, 1.161, 7.595], [8.194, 6.815, 6.514], [3.628, 3.622, 5.788], [8.135, 2.38, 7.105], [3.378, 7.866, 12.32], [0.884, 2.815, 6.372], [3.536, 6.479, 7.65], [10.337, 1.364, 9.61], [1.424, 10.497, 6.452], [8.848, 4.271, 8.618], [2.868, 0.084, 5.715], [5.616, 8.594, 6.21], [9.205, 3.742, 11.168], [0.703, 9.109, 6.133], [6.144, 7.336, 11.867], [5.022, 9.724, 13.018], [5.192, 10.35, 10.229], [10.112, 3.799, 6.284], [4.206, 2.879, 9.857], [3.466, 6.407, 9.257], [1.507, 2.741, 7.889], [5.001, 6.4, 9.722], [8.928, 7.655, 12.243], [5.336, 0.281, 11.812], [2.671, 7.705, 9.855], [3.335, 7.879, 18.749], [6.384, 7.92, 19.64], [10.068, 0.026, 21.945], [8.32, 9.41, 21.658], [8.21, 9.922, 17.718], [6.568, 9.088, 23.47], [8.319, 6.686, 21.466], [8.316, 1.437, 21.459], [9.944, 6.052, 18.212], [4.706, 4.724, 14.744], [10.037, 9.823, 19.805], [4.817, 7.94, 23.047], [10.062, 4.77, 19.88], [8.056, 1.979, 18.179], [1.317, 7.942, 23.051], [1.317, 4.164, 21.661], [5.439, 7.325, 14.106], [4.817, 9.411, 21.656], [8.317, 2.688, 23.045], [6.753, 4.283, 19.707], [8.318, 4.161, 21.659], [10.275, 6.012, 16.278], [8.076, 8.877, 19.499], [3.069, 1.395, 23.414], [3.072, 6.646, 23.423], [3.446, 8.384, 14.911], [6.568, 5.275, 21.95], [2.887, 4.852, 19.856], [9.884, 0.836, 17.588], [5.42, 2.614, 17.609], [4.815, 4.163, 21.659], [6.564, 6.647, 23.418], [6.567, 1.396, 23.412], [0.999, 7.145, 18.77], [4.706, 5.618, 17.605], [4.814, 6.688, 21.463], [6.587, 0.257, 15.907], [4.815, 1.437, 21.459], [10.064, 1.394, 23.418], [1.317, 9.412, 21.658], [3.067, 0.026, 21.944], [1.314, 6.69, 21.468], [3.018, -0.41, 19.941], [8.56, 3.36, 19.553], [8.319, 7.94, 23.049], [7.424, 7.083, 13.325], [3.066, 9.088, 23.471], [1.314, 1.439, 21.461], [4.816, 2.688, 23.044], [10.069, 9.086, 23.474], [10.065, 6.644, 23.427], [1.42, 9.008, 19.41], [10.067, 5.278, 21.952], [1.478, 3.34, 19.503], [1.316, 2.69, 23.047], [6.569, 0.024, 21.943], [3.066, 5.278, 21.951], [6.359, 0.896, 17.744], [8.647, 7.518, 18.141], [1.209, 10.081, 17.76], [6.563, -0.062, 19.705], [2.775, 6.022, 18.286], [4.789, 9.076, 19.386], [6.207, 4.348, 17.782], [6.567, 3.836, 23.472], [8.446, 4.65, 17.785], [5.736, 7.98, 16.769], [10.322, 2.241, 19.09], [3.472, 1.504, 15.423], [10.067, 3.835, 23.475], [2.788, 0.908, 17.16], [3.065, 3.836, 23.474], [3.627, 2.926, 14.049], [1.216, 4.525, 17.822], [8.694, 5.078, 15.836], [7.533, 0.698, 14.17], [1.126, 4.832, 15.956], [7.686, 9.107, 14.274], [5.854, 2.567, 14.035], [4.037, 1.318, 12.14], [4.394, 6.767, 15.75], [7.141, 5.042, 13.43], [9.101, 1.678, 11.238], [1.907, 3.692, 14.826], [10.657, 2.174, 14.608], [2.507, 6.032, 16.238], [7.065, 4.217, 15.846], [4.543, -0.1, 17.848], [9.912, 3.888, 15.259], [2.72, 2.202, 18.602], [3.13, 3.775, 12.172], [9.023, 1.926, 13.366], [7.494, 8.536, 16.226], [7.972, 6.704, 15.395], [0.916, 1.686, 16.498]]}, "run_times": ["melt and quench of 2 cells with the learned potential PET-MAD, 64 runs (167 atoms): 2,811 to 7,148 s each on 4 vCPUs (AMD EPYC, Intel Xeon).", "r²SCAN relaxation, 128 runs (167 atoms): 130 to 963 s each on 16 vCPUs (AMD EPYC, Intel Xeon).", "HSE06 single point, 4 runs (167 atoms): 444 to 1,041 s each on 16 vCPUs (AMD EPYC, Intel Xeon)."]}